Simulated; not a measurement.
{"formula": "Gd4N2SeS2", "space_group": "C2/m", "property": "band gap", "method": {"name": "HSE06, without phonons or spin–orbit coupling", "program": "dft", "known_error": "In our tests on 150 semiconductors to which it gave 1 to 4 eV, HSE06 missed the measured gap by 0.3 eV on average, and was up to about 1 eV too narrow in ionic ones."}, "notes": ["HSE06 with spin–orbit coupling isn't set up here for magnets.", "Coordinates of k are in the reciprocal axes of the conventional cell.", "The remaining notes are on the crystal's structure and ground state.", "r²SCAN can choose the wrong magnetic order, or give one to a crystal that really has none."], "caution": "The crystal's structure or ground state is in some doubt; see the notes after the results.", "structure": {"cell": {"a": 13.138, "b": 3.902, "c": 10.177, "beta": 128.86}, "sites": [["Gd", "4i", 0.2448, 0, 0.3564], ["Gd", "4i", 0.4375, 0, 0.1527], ["N", "4i", 0.3546, 0, 0.6372], ["Se", "2a", 0, 0, 0], ["S", "4i", 0.171, 0, 0.7791]], "relaxed_in": "r²SCAN", "starting_structure": "a calculated one, made by putting other elements into a structure from the Materials Project or the Crystallography Open Database and relaxing it with the learned potential PET-OMat"}, "values": {"band_gap_eV": 2.15, "gap_type": "indirect", "valence_top_at": "zone-boundary point k = (1, 0, −0.5)", "conduction_bottom_at": "zone-boundary point k = (1, 0, 0)", "least_direct_gap_eV": 2.22, "least_direct_gap_at": "zone-boundary point k = (1, 0, −0.5)", "band_gap_with_spin_orbit_eV": null}, "ground_state": {"method": "r²SCAN", "program": "dft", "energy_above_hull_meV_per_atom": 25, "band_gap_eV": 1.6, "magnetic_order": "antiferromagnetic"}, "notes_on_the_results": {"notes": ["The remaining notes are on the crystal's structure and ground state.", "In rougher runs, whose k-points may differ, another magnetic order lies only 2.7 meV per Gd above the one that is given, and has a gap in r²SCAN that is about 0.4 eV narrower."]}, "run_times": {"this_property": ["HSE06 single point with band energies (9 atoms, 40 k-points, bands at 3 k-points, spin-polarised): 49 s on 16 vCPUs (Intel Xeon)."]}}